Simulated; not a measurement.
{"material": "amorphous Ta₅₂Y₃₇Si₁₁ oxide", "nominal_atomic_percent": {"O": 67.48, "Si": 3.58, "Ta": 16.91, "Y": 12.03}, "how_its_cells_were_made": "The learned potential PET-MAD-S 1.6 cooled 6 melts of about 100 atoms (starting temperature 3800 to 4500 K) at 84 to 98 K/ps, with its pressure corrected to DFT's, to 45% of their starting temperature, and then to 300 K in a few ps. VASP, in r²SCAN+rVV10 without spin, then relaxed each glass's atoms and volume at 0 K. Springs kept the hot anions from pairing. So fast a quench leaves more disorder than a real glass has, and the composition may really crystallise or unmix.", "cell": "Number 5 of 6. One cell's values scatter about the glass's.", "atoms_in_the_cell": {"O": 66, "Si": 4, "Ta": 16, "Y": 12}, "structure": {"method": "A learned potential's quench, last relaxed in r²SCAN+rVV10 by our DFT code.", "cubic_cell_side_angstrom": 10.991, "positions_angstrom": {"O": [[3.19, 0.4, 9.69], [0.78, 2.4, 3.86], [2.26, 8.44, 7.04], [10.2, 7.35, 0.43], [3.53, 1.72, 4.2], [7.12, 9.29, 3.59], [9.07, 3.72, 4.74], [10.4, 10.97, 0.18], [1.66, 10.52, 3.81], [3.06, 5.9, 7.2], [4.01, 7.21, 9.33], [2.98, 5.34, 0.1], [6.16, 7.79, 10.84], [6.8, 5.27, 7.49], [5.57, 0.99, 10.65], [4.73, 9.93, 3.6], [4.32, 10.0, 0.86], [1.07, 10.12, 8.67], [10.96, 5.66, 5.9], [7.23, 10.99, 8.0], [8.42, 8.8, 9.72], [4.3, 6.82, 2.13], [7.54, 6.77, 1.85], [7.16, 0.59, 5.07], [3.01, 3.55, 5.97], [1.36, 4.27, 9.15], [9.46, 10.55, 3.08], [9.89, 2.37, 2.07], [0.31, 3.55, 0.46], [2.58, 7.2, 4.44], [4.46, 9.04, 6.07], [8.19, 1.34, 0.12], [10.95, 8.48, 2.7], [4.89, 1.77, 2.08], [8.33, 5.92, 10.23], [3.88, 4.16, 9.0], [10.28, 5.09, 2.66], [6.09, 2.72, 8.09], [10.41, 0.39, 5.29], [4.93, 9.65, 9.32], [7.88, 9.29, 1.19], [4.41, 4.49, 3.25], [1.72, 4.92, 3.44], [6.65, 3.61, 0.28], [7.92, 6.18, 4.89], [6.37, 7.87, 8.22], [5.26, 6.53, 5.83], [7.07, 8.87, 6.1], [8.8, 7.49, 7.3], [5.12, 0.38, 6.44], [9.35, 3.21, 9.93], [7.35, 0.64, 2.42], [5.84, 2.93, 5.47], [1.97, 0.8, 6.62], [0.01, 8.5, 5.34], [1.96, 0.93, 0.84], [0.98, 6.75, 9.1], [8.64, 2.1, 6.86], [0.51, 1.57, 9.66], [9.71, 9.94, 7.55], [6.92, 3.08, 2.91], [1.32, 9.07, 0.42], [0.37, 2.85, 6.49], [9.41, 4.72, 7.97], [1.46, 6.73, 1.71], [2.43, 3.5, 1.69]], "Si": [[0.5, 7.95, 1.25], [5.36, 8.04, 9.45], [4.52, 10.78, 10.45], [8.0, 10.15, 2.52]], "Ta": [[7.16, 6.79, 6.44], [6.6, 1.93, 1.0], [5.11, 2.88, 3.69], [2.02, 2.21, 5.36], [3.03, 5.51, 2.01], [10.0, 1.92, 0.15], [10.02, 4.16, 6.33], [3.47, 7.37, 6.0], [8.21, 7.5, 0.22], [2.69, 5.71, 9.13], [5.87, 10.06, 5.11], [1.15, 10.77, 10.5], [8.03, 9.25, 7.97], [0.58, 3.65, 2.42], [10.98, 9.95, 4.18], [6.81, 1.51, 6.88]], "Y": [[7.49, 4.07, 9.24], [8.87, 1.61, 4.06], [8.11, 5.01, 3.07], [4.79, 4.34, 7.01], [2.41, 2.9, 10.49], [10.54, 5.18, 9.93], [0.15, 8.16, 7.58], [10.79, 0.88, 7.51], [0.47, 6.64, 4.0], [3.27, 0.23, 2.5], [3.3, 10.33, 7.56], [5.64, 8.43, 1.99]]}}, "density": {"method": "The volume that VASP's r²SCAN+rVV10 gave after the learned potential's quench.", "known_error": "It was 4% from the measured density (root mean square) in 45 oxide glasses and dense films.", "g_per_cm3": 6.42}, "thermal_conductivity": {"method": "Calculated by the harmonic theory of Allen and Feldman, in r²SCAN+rVV10 without spin, by our plane-wave PAW DFT code. That relaxed the cell's atoms again at its volume, to 0.003 eV/Å, and found its force constants by perturbation theory, at 500 eV and Γ. They were interpolated to 4×4×4 wavevectors, with the long-ranged forces of the Born charges. A mode's diffusivity sums its couplings to the others by the heat flux, and we gave that sum's delta function a Gaussian's standard deviation of 1.1 meV, which is four spacings of the lower half of the modes. The modes have Bose–Einstein statistics, and the structure is frozen at every temperature. Anharmonicity, the long free paths of sound waves, any electrons' heat and a film's interfaces are left out.", "known_error": "It usually reads low, and it failed its check on films. For about 55 bulk oxide glasses at room temperature, it gave a median 0.8 of the measured value, and 0.65 to 1.1 for eight in ten. About a quarter of those were measured as diffusivities, which we multiplied by our own heat capacities. For 19 oxide and nitride films the median was 0.8 too, but that range was 0.5 to 1.6, and it predicted the changes between one laboratory's films no better than assuming none. In–Zn and In–Ga–Zn oxides read 0.45 to 0.75, and no oxide of Hf or Zr could be checked. Other temperatures are nearly unchecked, and the cold values can be much lower still, as Si₃N₄'s was at 100 K.", "at_300_k_w_per_m_k": 0.744, "along_x_y_and_z_at_300_k_w_per_m_k": [0.754, 0.734, 0.744], "by_temperature_w_per_m_k": {"100 K": 0.397, "150 K": 0.531, "200 K": 0.626, "250 K": 0.694, "300 K": 0.744, "400 K": 0.809, "500 K": 0.846, "600 K": 0.87}}, "dielectric_response": {"method": "Perturbation theory in r²SCAN+rVV10 by our DFT code, on a shifted 2×2×2 mesh, with the ions' part from the harmonic modes at Γ. One soft mode can dominate that part in a cell.", "known_error": "These weren't themselves checked against measurements. In 356 oxide cells both constants were a median 2% above those of a method in VASP, whose static constant erred by about 25% against measured oxides. That one was 1.6 to 1.8 times too high for five of nine films with much La or Zr, and only 0.4 to 0.6 of the four highest measured constants, those of Nb₂O₅, SrTa₂O₆, LaLuO₃ and a bismuth borate.", "electronic_dielectric_constant": 3.87, "static_dielectric_constant": 14.9, "mean_born_charges_e": {"O": -2.32, "Si": 3.72, "Ta": 5.6, "Y": 4.03}}, "run_times": ["r²SCAN+rVV10 relaxation, perturbation theory with a field and Allen–Feldman sums in our DFT code (98 atoms): 562 s on 16 vCPUs (AMD EPYC)."]}